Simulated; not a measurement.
{"formula": "CsNa3P4O12·4H2O", "space_group": "Imm2", "property": "large polarons", "method": {"name": "r²SCAN, by Fröhlich's model and Feynman's solution of it, from the band masses, the Born charges and the vibrations at Γ", "program": "dft", "known_error": "In our tests on six simple semiconductors and halides, the electrons' coupling lay within 20% of the value that follows from measurements in five (listed by Devreese, arXiv:cond-mat/0004497) and was half of it in CuCl (whose measured phonon we took from memory), and holes, edges of d or f bands and compounds of Pb, Bi or Po weren't tested."}, "notes": ["Masses are in electron masses, at the polar phonons' energy from each band edge, and α is the Fröhlich coupling. The model leaves out short-range forces, which can trap a carrier whatever its α.", "Here k is in the reciprocal vectors of the cell that is given.", "The remaining notes are on the crystal's structure and ground state.", "The gap in r²SCAN is typically 20 to 30% too narrow, by our tests."], "caution": "Some of these results are doubtful; see the notes after them.", "values": {"electron_frohlich_coupling": null, "electron_polaron_binding_meV": null, "electron_polaron_mass_m_e": null, "hole_frohlich_coupling": null, "hole_polaron_binding_meV": null, "hole_polaron_mass_m_e": null, "mean_longitudinal_polar_phonon_meV": null}, "structure": {"cell": {"a": 7.765, "b": 14.376, "c": 6.949}, "sites": [["Cs", "2a", 0, 0, -0.0099], ["Na", "2b", 0, 0.5, 0.3217], ["Na", "4d", 0, 0.2795, 0.2729], ["H", "8e", 0.0993, 0.2444, 0.9038], ["H", "8e", 0.0989, 0.3598, 0.6557], ["P", "8e", 0.1952, 0.1018, 0.5039], ["O", "4c", 0.2016, 0, 0.4043], ["O", "4d", 0, 0.1066, 0.5802], ["O", "4d", 0, 0.2147, 0.9626], ["O", "4d", 0, 0.3696, 0.5718], ["O", "8e", 0.1962, 0.3953, 0.1789], ["O", "8e", 0.2215, 0.169, 0.3429]], "relaxed_in": "r²SCAN", "starting_structure": "a measured one from the Crystallography Open Database"}, "ground_state": {"method": "r²SCAN", "program": "dft", "energy_above_hull_meV_per_atom": 33, "magnetic_order": "none"}, "notes_on_the_results": {"notes": ["A polar vibration is so soft that the coupling depends on small errors in the forces. The lowest polar one lies at 33 cm⁻¹, and its kinetic energy is 76% Cs and 14% O. Adding (2.5 meV)² to the square of each vibration's energy changes the coupling by more than our limit of 8%.", "ε∞ is 2.20 and ε₀ is 5.34, and 1/ε∞ − 1/ε₀, as a mean over directions, is 0.265. The longitudinal polar modes that screen most lie between 7 and 139 meV. One mean stands for them only roughly. Of all this, only ε∞ counts as a value.", "Electrons, at Γ: the conductivity mass is 0.54, and α uses ⟨√m⟩² = 0.54. Summed over the polar modes, α is 4.15, and with a mean phonon of 41 meV the length √(ħ/2mω) is 13.2 Å. The polaron is bound by 179 meV, and its mass is 1.4. None of these numbers for the electrons counts as a value, since they rest on that soft vibration.", "Holes, at a point near k = (0.56, 0, 0): the conductivity mass is 13, and α uses ⟨√m⟩² = 19. Summed over the polar modes, α is 24.08, and with a mean phonon of 41 meV the length √(ħ/2mω) is 2.2 Å. The polaron is bound by 2670 meV, and its mass is 610000. With the band's anisotropy, the coupling is taken to add to the polaron's mass as α = 39.65 would in a round band. By direction and band, the masses run from about 4.2 to 62 or more, so one mass stands for them only roughly. The polaron's binding and mass are unsure, since so strongly coupled a carrier may well trap itself and hop, which a large polaron's model doesn't describe. None of these numbers for the holes counts as a value, since they rest on that soft vibration."]}, "run_times": {"this_property": ["r²SCAN DFPT Γ-point phonons, permittivity and Born charges with their ground state (32 atoms, 32 k-points, further k-points of its own for the field's response): 2.4 min on 16 vCPUs (Intel Xeon).", "r²SCAN single point with band energies, 2 runs (32 atoms, 32 k-points): 16 s (bands at 56 k-points) and 68 s (bands at 99 k-points) on 16 vCPUs.", "r²SCAN single point with band energies (32 atoms, 32 k-points, bands at 1 k-point): 20 s on 4 vCPUs (Intel Xeon).", "Together these used 62 vCPU-minutes."]}}